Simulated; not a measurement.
{"formula": "Cs3Rb2InI6", "space_group": "C2/m", "property": "electric field gradients and quadrupole couplings", "method": {"name": "r²SCAN+rVV10", "program": "dft", "known_error": "In our tests on 74 crystals, 83 quadrupole couplings of various elements lay typically 10% from the measured ones, and within 25% four times in five, though small ones can be far off."}, "notes": ["The gradients are for atoms at rest. Vzz is the tensor's principal value of largest size. A coupling is the size of eQVzz/h, for the isotope's tabulated quadrupole moment Q (Stone, IAEA, INDC(NDS)-0833, 2021). A site's number counts its element's sites in the structure's order.", "Spin–orbit coupling is left out, which can move the gradients at and beside In and I. In our tests it moved some heavy elements' by next to nothing, and Bi's in Bi₂Se₃ by over half.", "The remaining notes are on the crystal's structure and ground state.", "The gap of a halide in r²SCAN+rVV10 is typically 25 to 35% too narrow, by our tests."], "structure": {"cell": {"a": 9.063, "b": 15.702, "c": 9.118, "beta": 109.37}, "sites": [["Cs", "2a", 0, 0, 0], ["Cs", "4g", 0, 0.3311, 0], ["Rb", "4h", 0, 0.1659, 0.5], ["In", "2d", 0, 0.5, 0.5], ["I", "4i", 0.2528, 0, 0.7317], ["I", "8j", 0.2386, 0.3375, 0.729]], "relaxed_in": "r²SCAN+rVV10", "starting_structure": "a calculated one from the Alexandria database"}, "values": {"sites": {"Cs1": {"Vzz_1e21_V_per_m2": -2.7, "asymmetry": 0.16, "isotope": "133Cs", "quadrupole_coupling_size_MHz": 0.224, "highest_NQR_line_MHz": 0.048}, "Cs2": {"Vzz_1e21_V_per_m2": -2.28, "asymmetry": 0.12, "isotope": "133Cs", "quadrupole_coupling_size_MHz": 0.189, "highest_NQR_line_MHz": 0.041}, "Rb": {"Vzz_1e21_V_per_m2": 1.07, "asymmetry": 0.06, "isotope": "87Rb", "quadrupole_coupling_size_MHz": 3.44, "highest_NQR_line_MHz": 1.72}, "In": {"Vzz_1e21_V_per_m2": 0.37, "asymmetry": 0.36, "isotope": "115In", "quadrupole_coupling_size_MHz": 6.82, "highest_NQR_line_MHz": 1.13}, "I1": {"Vzz_1e21_V_per_m2": 5.54, "asymmetry": 0.11, "Vzz_axis": "along its bonds to Cs and In", "isotope": "127I", "quadrupole_coupling_size_MHz": 92.2, "highest_NQR_line_MHz": 27.6}, "I2": {"Vzz_1e21_V_per_m2": 5.53, "asymmetry": 0.08, "Vzz_axis": "along its bonds to Cs and In", "isotope": "127I", "quadrupole_coupling_size_MHz": 92.0, "highest_NQR_line_MHz": 27.6}}}, "ground_state": {"method": "r²SCAN+rVV10", "program": "dft", "energy_above_hull_meV_per_atom": 40, "magnetic_order": "none"}, "notes_on_the_results": {"notes": ["By Löwdin's projections, I1's p orbital along the axis of Vzz holds 1.78 electrons, and the two across it 1.85 each on average; I2's p orbital along the axis of Vzz holds 1.78 electrons, and the two across it 1.85 each on average. These counts move charge from anions to cations, so they compare only between sites with like neighbours, and to about 0.03 electron. In our tests an imbalance of under 0.2 electron followed the gradient poorly."]}, "run_times": {"this_property": ["r²SCAN+rVV10 single point with electric field gradients (12 atoms, 4×4×4 k-mesh): 22 s on 16 vCPUs (Intel Xeon).", "r²SCAN+rVV10 single point (12 atoms, 4×4×4 k-mesh): 27 s on 16 vCPUs (Intel Xeon).", "Together these used 13 vCPU-minutes."]}}